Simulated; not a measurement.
{"material": "amorphous SiO₂/largely crystalline HfO₂ with an oxide layer of 50% Ba and 50% Ta", "family": "dipole layers between amorphous silica and largely crystalline hafnia", "design": {"dopant": "Ta", "codopant": "Ba", "share": 50}, "added_cations_1e14_per_cm2": {"Ba": 3.63, "Ta": 3.63}, "method": "Learned potentials made this structure. NEP89 quenched the two films, and PET-MAD relaxed them, and then, with every mass set to 25 u, melted the middle of the stack at 5000 K, held it at 3200 K for 4.5 ps, cooled it to 1400 K in 9 ps and then to 100 K, and relaxed it. r²SCAN at 500 eV (PAW, Γ point, dipole correction) then relaxed it for up to 12 steps, towards 0.12 eV/Å. Atoms tagged 0 stayed where the potentials put them, and those tagged 2 moved as one body. The undoped stacks' and crystalline oxides' values were calculated beforehand in the DFT code, with the same PAW files. A threshold shift is the vacuum step of a blank, which is the same stack with a layer of HfO₂, less this stack's.", "check_against_measurements": "This method missed its check: for six elements, differences between mean shifts were 0.32 V off, where 0.25 was allowed and predicting no change gives 0.44. That supports a large change's direction, and not its size. The other quantities are unchecked. No measured shift was compared for Ba.", "limits": "There is no silicon channel, gate metal or fixed charge, and the layer was put at the interface by hand. The potentials have no explicit long-range electrostatics. PET-MAD's energies favour large dipoles more than r²SCAN's do, so it probably exaggerates differences between layers. The slab's free faces can set its gap. The melt's height is fixed by an assumed volume for each oxide, which the added thickness mostly repeats.", "note": "This is one small glass. Its step scatters from glass to glass by 0.6 to 1.2 V, depending on the layer, so only the mean of many is a prediction. A state's shares are as the DFT code divides it among the atoms, and another division would give other shares.", "zero_of_the_shifts": "The blank only adds HfO₂ to HfO₂, which should shift nothing, yet its vacuum step lies 0.26 ± 0.05 V from that of the stack with no layer, for an unknown cause. So the zero of these shifts is unsure by about that much, and those from the blank were mostly more negative than the measured ones.", "threshold_shift_of_all_cells_V": {"mean": -0.731, "standard_error": 0.082, "cells": 128, "mean_from_the_stack_with_no_layer": -0.466}, "r2SCAN": {"vacuum_step_hafnia_less_silica_eV": -0.721, "slab_gap_eV": 4.152, "highest_filled_state_shares": {"O": 0.95, "Si": 0.0, "Hf": 0.05, "Ta": 0.0, "Ba": 0.0}, "lowest_empty_state_shares": {"O": 0.42, "Si": 0.01, "Hf": 0.2, "Ta": 0.31, "Ba": 0.06}, "threshold_shift_V": -0.896, "largest_force_left_eV_per_angstrom": 0.085, "dopants": {"Ba": {"effective_coordination_number": 5.89, "oxygen_bond_angstrom": 2.766, "share_of_its_oxygens_on_Si": 0.29, "share_of_its_oxygens_on_Hf": 0.67}, "Ta": {"effective_coordination_number": 5.16, "oxygen_bond_angstrom": 1.946, "share_of_its_oxygens_on_Si": 0.25, "share_of_its_oxygens_on_Hf": 0.6}}, "Si_O_Si_bridges": 44, "oxygens_on_one_Si": 8, "O_O_bonds": 0}, "structure_from_the_learned_potentials": {"cell_angstrom": [10.5, 10.5, 30.0], "elements": "O O O O Si O Si O O O O O Si O O Si Si Si O Si Si O O O Si O Si O O Si O O O Si O O O O O Si Si O O Si O O O O O Si Si O O O O O O Si Si O Si O O O Si Si O O Si O O Si O O Hf Hf O O O O O O O O O Hf Hf O Hf O Hf Hf Hf Hf O O Hf O Hf O O O O O O O O Hf Hf O Hf Hf Hf O O O Hf O O O O O O Hf O Hf O O O O O O Hf Hf O O O Hf O O O O Hf Hf O O O Ta O O O Ta O O O O Ba Ba Ba O Ba O Ta Ta O O", "tags": "1011000011011110101110010000111011011111000100010111010000001110010100101121121211222112121112222122121112122222112222212112111112122121111222121111111111111111111111", "positions_angstrom": [[3.568, 7.926, 10.655], [8.443, 6.073, 7.938], [6.104, 4.486, 12.002], [5.079, 9.85, 11.908], [9.724, 2.888, 8.42], [2.887, 0.908, 8.124], [4.263, 3.494, 7.092], [10.034, 6.24, 5.928], [0.514, 9.848, 10.148], [0.818, 10.063, 13.325], [4.219, 4.968, 6.425], [9.185, 6.387, 10.455], [3.513, 1.818, 9.353], [5.636, 6.413, 10.227], [9.776, 8.021, 12.563], [7.697, 0.242, 5.949], [2.186, 9.755, 14.206], [8.454, 5.959, 6.305], [6.354, 1.878, 11.285], [2.765, 3.981, 11.362], [6.047, 6.148, 11.799], [3.634, 6.554, 8.287], [2.22, 6.694, 6.122], [8.788, 9.902, 14.219], [1.938, 1.7, 7.038], [7.77, 4.581, 5.715], [6.352, 8.117, 6.209], [4.83, 7.526, 6.064], [7.595, 4.209, 9.908], [5.79, 0.358, 10.78], [8.394, 3.124, 12.229], [3.028, 2.708, 6.336], [8.903, 8.744, 9.045], [8.735, 5.315, 9.346], [8.655, 2.882, 7.232], [9.383, 1.664, 9.518], [4.98, 7.091, 12.632], [3.382, 4.007, 12.832], [2.888, 2.456, 10.717], [10.141, 0.721, 10.657], [7.491, 9.409, 8.592], [9.236, 10.458, 5.506], [0.541, 7.594, 8.023], [9.773, 9.615, 12.977], [6.641, 9.567, 5.477], [3.904, 3.24, 8.684], [10.012, 4.357, 9.054], [6.838, 9.954, 9.973], [6.643, 8.289, 7.792], [4.025, 6.541, 9.86], [7.136, 3.39, 11.28], [3.001, 8.641, 13.233], [7.672, 0.173, 7.583], [7.463, 6.732, 12.282], [0.144, 10.117, 7.79], [0.609, 8.67, 5.622], [5.844, 3.1, 6.921], [0.024, 8.908, 8.871], [0.727, 7.261, 6.423], [7.322, 1.73, 5.397], [9.068, 6.64, 12.074], [1.202, 4.41, 11.49], [3.354, 5.225, 10.487], [1.306, 0.767, 5.865], [0.179, 10.134, 6.16], [4.178, 8.447, 12.103], [0.671, 2.4, 7.838], [9.759, 5.426, 12.852], [3.73, 6.478, 6.689], [7.495, 7.1, 5.663], [4.644, 0.773, 9.763], [7.357, 3.101, 6.303], [2.401, 8.414, 20.945], [7.479, 2.463, 19.578], [7.41, 7.052, 24.175], [1.381, 3.54, 20.482], [6.063, 0.106, 15.12], [8.558, 1.802, 24.603], [5.24, 1.43, 17.729], [8.884, 3.554, 22.79], [0.551, 0.026, 18.9], [10.296, 8.827, 20.927], [3.307, 5.299, 24.6], [0.91, 3.55, 22.597], [0.871, 8.802, 24.555], [1.502, 10.206, 20.61], [0.846, 0.235, 16.974], [8.559, 8.8, 24.603], [5.986, 3.566, 20.517], [6.158, 3.554, 22.59], [6.952, 2.818, 17.462], [4.529, 0.031, 16.463], [6.205, 6.741, 20.429], [7.41, 3.552, 24.176], [3.313, 8.806, 24.599], [6.117, 8.804, 24.544], [4.749, 8.804, 23.07], [0.528, 2.187, 16.649], [10.001, 8.803, 23.081], [3.312, 1.803, 24.599], [2.967, 4.409, 16.247], [3.629, 3.552, 22.782], [9.494, 9.788, 16.9], [10.112, 5.348, 20.919], [0.527, 3.286, 14.037], [3.634, 7.053, 22.79], [5.468, 6.496, 16.174], [4.749, 1.804, 23.069], [7.413, 0.051, 24.176], [0.868, 1.804, 24.558], [10.001, 1.804, 23.082], [2.163, 3.551, 24.18], [3.68, 1.645, 19.095], [4.35, 8.725, 17.319], [8.882, 7.056, 22.785], [6.112, 5.303, 24.547], [2.163, 7.052, 24.18], [6.16, 7.051, 22.588], [0.912, 7.055, 22.596], [2.258, 5.313, 20.746], [3.632, 0.055, 22.783], [4.955, 6.638, 18.681], [6.609, 9.754, 17.52], [2.167, 0.052, 24.181], [10.038, 2.446, 20.674], [1.075, 6.847, 20.551], [5.096, 8.404, 20.684], [5.359, 3.847, 18.631], [4.841, 1.955, 20.802], [0.865, 5.307, 24.548], [3.297, 10.192, 19.474], [8.555, 5.305, 24.599], [4.746, 5.302, 23.072], [4.672, 4.961, 17.101], [6.117, 1.805, 24.543], [2.186, 1.685, 20.652], [1.772, 7.342, 18.708], [8.981, 3.965, 19.714], [8.295, 4.233, 17.839], [8.885, 0.052, 22.79], [0.911, 0.052, 22.6], [6.16, 0.052, 22.59], [3.577, 8.215, 19.262], [9.997, 5.306, 23.075], [4.958, 5.278, 20.996], [7.477, 5.061, 20.499], [0.382, 1.83, 11.562], [6.221, 7.832, 17.339], [7.402, 7.452, 18.825], [9.158, 10.475, 11.732], [2.581, 3.303, 18.656], [7.825, 10.099, 15.882], [0.334, 4.286, 18.758], [2.807, 0.825, 17.262], [0.476, 5.205, 16.202], [7.606, 8.039, 16.026], [1.875, 5.757, 14.054], [9.78, 7.102, 17.284], [4.963, 2.42, 13.87], [7.976, 1.403, 16.536], [8.359, 10.391, 19.68], [3.334, 0.337, 14.615], [1.275, 3.826, 17.112], [10.322, 3.477, 12.447], [5.816, 3.712, 16.053], [1.57, 9.259, 15.642]]}, "structure_after_r2SCAN": {"cell_angstrom": [10.5, 10.5, 30.0], "elements": "O O O O Si O Si O O O O O Si O O Si Si Si O Si Si O O O Si O Si O O Si O O O Si O O O O O Si Si O O Si O O O O O Si Si O O O O O O Si Si O Si O O O Si Si O O Si O O Si O O Hf Hf O O O O O O O O O Hf Hf O Hf O Hf Hf Hf Hf O O Hf O Hf O O O O O O O O Hf Hf O Hf Hf Hf O O O Hf O O O O O O Hf O Hf O O O O O O Hf Hf O O O Hf O O O O Hf Hf O O O Ta O O O Ta O O O O Ba Ba Ba O Ba O Ta Ta O O", "tags": "1011000011011110101110010000111011011111000100010111010000001110010100101121121211222112121112222122121112122222112222212112111112122121111222121111111111111111111111", "positions_angstrom": [[3.626, 7.935, 10.546], [8.443, 6.073, 7.938], [6.072, 4.438, 11.973], [5.017, 9.857, 11.875], [9.724, 2.888, 8.42], [2.887, 0.908, 8.124], [4.263, 3.494, 7.092], [10.034, 6.24, 5.928], [0.512, 9.83, 10.149], [0.646, 10.017, 13.276], [4.219, 4.968, 6.425], [9.142, 6.322, 10.463], [3.527, 1.816, 9.355], [5.664, 6.359, 10.209], [9.733, 7.97, 12.462], [7.697, 0.242, 5.949], [2.0, 9.511, 14.055], [8.454, 5.959, 6.305], [6.35, 1.842, 11.274], [2.768, 3.999, 11.373], [6.036, 6.098, 11.796], [3.634, 6.554, 8.287], [2.22, 6.694, 6.122], [8.546, 9.696, 14.08], [1.938, 1.7, 7.038], [7.77, 4.581, 5.715], [6.352, 8.117, 6.209], [4.83, 7.526, 6.064], [7.572, 4.157, 9.87], [5.784, 0.337, 10.758], [8.408, 3.111, 12.173], [3.028, 2.708, 6.336], [8.902, 8.743, 9.036], [8.704, 5.279, 9.335], [8.655, 2.882, 7.232], [9.377, 1.654, 9.498], [4.981, 7.098, 12.578], [3.349, 4.051, 12.851], [2.968, 2.453, 10.755], [10.123, 0.697, 10.636], [7.491, 9.409, 8.592], [9.236, 10.458, 5.506], [0.541, 7.594, 8.023], [9.622, 9.54, 12.893], [6.641, 9.567, 5.477], [3.904, 3.24, 8.684], [10.012, 4.357, 9.054], [6.825, 9.913, 9.974], [6.643, 8.289, 7.792], [4.059, 6.515, 9.839], [7.115, 3.36, 11.268], [2.866, 8.53, 13.018], [7.672, 0.173, 7.583], [7.455, 6.624, 12.328], [0.144, 10.117, 7.79], [0.609, 8.67, 5.622], [5.844, 3.1, 6.921], [0.024, 8.908, 8.871], [0.727, 7.261, 6.423], [7.322, 1.73, 5.397], [9.055, 6.557, 12.076], [1.186, 4.346, 11.431], [3.355, 5.225, 10.48], [1.306, 0.767, 5.865], [0.179, 10.134, 6.16], [4.153, 8.418, 12.02], [0.671, 2.4, 7.838], [9.794, 5.384, 12.884], [3.73, 6.478, 6.689], [7.495, 7.1, 5.663], [4.677, 0.773, 9.707], [7.357, 3.101, 6.303], [2.018, 7.774, 20.763], [7.115, 1.865, 19.411], [7.018, 6.413, 23.983], [1.004, 2.923, 20.309], [5.818, -0.299, 14.976], [8.165, 1.163, 24.411], [4.901, 0.886, 17.635], [8.492, 2.914, 22.598], [0.196, -0.528, 18.711], [9.916, 8.194, 20.716], [2.915, 4.66, 24.408], [0.518, 2.91, 22.405], [0.478, 8.162, 24.363], [1.119, 9.577, 20.432], [0.537, -0.369, 16.789], [8.167, 8.161, 24.411], [5.615, 2.955, 20.341], [5.766, 2.915, 22.398], [6.627, 2.233, 17.324], [4.274, -0.469, 16.33], [5.825, 6.116, 20.244], [7.018, 2.913, 23.984], [2.921, 8.167, 24.407], [5.725, 8.164, 24.352], [4.357, 8.165, 22.878], [0.217, 1.56, 16.378], [9.609, 8.164, 22.889], [2.92, 1.164, 24.407], [2.674, 3.818, 16.116], [3.237, 2.913, 22.59], [9.234, 9.079, 16.666], [9.759, 4.694, 20.718], [0.569, 3.145, 13.992], [3.241, 6.414, 22.598], [5.072, 5.945, 15.934], [4.357, 1.165, 22.877], [7.02, -0.588, 23.984], [0.476, 1.165, 24.366], [9.608, 1.164, 22.89], [1.77, 2.912, 23.988], [3.274, 1.005, 18.96], [3.982, 8.173, 17.133], [8.49, 6.416, 22.592], [5.72, 4.664, 24.355], [1.77, 6.413, 23.988], [5.767, 6.412, 22.396], [0.519, 6.416, 22.404], [1.875, 4.699, 20.525], [3.24, -0.584, 22.591], [4.58, 6.046, 18.457], [6.216, 9.183, 17.322], [1.775, -0.587, 23.989], [9.65, 1.78, 20.518], [0.694, 6.239, 20.358], [4.69, 7.754, 20.507], [5.084, 3.326, 18.448], [4.47, 1.348, 20.615], [0.473, 4.668, 24.356], [2.912, 9.558, 19.328], [8.163, 4.666, 24.407], [4.354, 4.663, 22.88], [4.376, 4.377, 16.924], [5.724, 1.166, 24.351], [1.809, 1.064, 20.49], [1.384, 6.754, 18.505], [8.615, 3.333, 19.563], [7.947, 3.669, 17.677], [8.493, -0.587, 22.598], [0.519, -0.588, 22.408], [5.768, -0.588, 22.398], [3.19, 7.595, 19.072], [9.604, 4.666, 22.883], [4.579, 4.661, 20.795], [7.114, 4.459, 20.329], [0.4, 1.781, 11.526], [5.806, 7.268, 17.131], [6.989, 6.867, 18.61], [9.081, 10.466, 11.663], [2.232, 2.687, 18.47], [7.534, 9.55, 15.734], [-0.046, 3.54, 18.564], [2.486, 0.189, 17.135], [0.231, 4.695, 16.153], [7.211, 7.537, 15.803], [1.842, 5.654, 14.276], [9.269, 6.399, 17.136], [4.627, 2.063, 13.696], [7.745, 0.738, 16.639], [8.051, 9.836, 19.447], [3.106, 0.082, 14.548], [0.96, 3.196, 16.919], [10.338, 3.426, 12.426], [5.535, 3.139, 15.878], [1.404, 8.763, 15.372]]}, "run_times": ["melt and quench of 2 cells with the learned potential PET-MAD, 64 runs (166 atoms): 1,967 to 9,373 s each on 4 vCPUs (AMD EPYC, Intel Xeon).", "r²SCAN relaxation, 128 runs (166 atoms): 128 to 1,095 s each on 16 vCPUs (AMD EPYC, Intel Xeon).", "HSE06 single point, 4 runs (166 atoms): 546 to 1,048 s each on 16 vCPUs (AMD EPYC, Intel Xeon)."]}